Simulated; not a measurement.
{"series": "Wet etching of SiH(GeH₃)₂–H, with 3 further water molecules", "what_changes": "the etchant", "about": "These values are gathered from the members' own records, and the series may have further members that aren't given here. A pair of members is compared in the methods that have both. The methods disagree on it if two put it in opposite orders, each by more than any stated margin, and it's otherwise too close to tell if one is within that margin. Signs are counted likewise. A percentage is null where the mean size is within the margin. Agreement between methods doesn't show that they're right.", "quantities": [{"quantity": "the free-energy barrier at 25 °C, in kJ/mol, as the largest rise from the separate reactants, their complex or an intermediate", "methods_and_checks": ["Each cluster is a free molecule, whose name gives the bond that breaks after a dash, or as atoms 1 and 2 of its SMILES, and one step's rate isn't a film's etch rate. The functionals' values are def2-TZVPD single points by PySCF 2.15.1, in SMD water unless another continuum is named, on B3LYP-D4's structures, which a learned potential proposed, and with B3LYP-D4's vibrations. Any CCSD(T) is Psi4 1.11's DLPNO, with MP2's correction to the basis limit and ωB97M-V's solvation. The separate reactants are the cluster alone, and the etchant with its waters, each at 1 mol/L but for water, which is pure. Every method's barrier is along the path whose top is the lowest found by ωB97M-V, though it may start from a minimum beside that path, and every method's highest free energy is on that same path, which needn't be the lowest by the other methods. These calculations missed their check against measurements. ωB97M-V's barriers are 13 kJ/mol (17%) off on average for molecules in water, and order 49 of 53 clearly different pairs rightly, but its differences are about as far off as the measured ones are large. Against films' etch rates it's 27 kJ/mol (30%) off for Si, Ge and their compounds, and 44 (54%) too low for metals' oxides. It orders only 24 of 35 clear pairs of films rightly, and wrongly makes nitride faster than silica in dilute HF, and Ge slower than Si in H₂O₂.", {"for": ["OH⁻", "H₃O⁺ (hydrolysis)", "water, helped by H₃PO₄", "water, helped by NH₃", "OH⁻ with N(CH₃)₄⁺"], "about": "Water's own path also runs in such a bath, so a barrier above water's doesn't mean that this etchant slows the step."}, {"for": ["H₃O⁺ (hydrolysis)"], "about": "H₃O⁺ has to stay beside the bond, and one of its own few waters attacks, so its barrier is probably higher than in a bath. "}, {"for": ["HF with H₃O⁺", "F⁻ with NH₄⁺", "HF₂⁻ with NH₄⁺", "OH⁻ with N(CH₃)₄⁺", "H₂O₂ with HF, as an oxidant", "H₂O₂ with F⁻, as an oxidant", "H₂O₂ with NH₃, as an oxidant", "H₂O₂ with HCl, as an oxidant", "peracetic acid with HF, as an oxidant", "H₂SO₅, as an oxidant"], "about": "The etchant's parts start together, and the cost of bringing them together from a dilute bath is left out."}, {"for": ["H₂O₂, as an oxidant", "HO₂⁻, as an oxidant", "peracetic acid, as an oxidant", "H₂O₂ with HF, as an oxidant", "H₂O₂ with F⁻, as an oxidant", "H₂O₂ with NH₃, as an oxidant", "H₂O₂ with HCl, as an oxidant", "peracetic acid with HF, as an oxidant", "H₂SO₅, as an oxidant"], "about": "In our oxidations by peroxides, ωB97M-V is on average 14 kJ/mol (about 12% of the barrier) above CCSD(T) at 100 highest saddles whose O–O is over 1.7 Å, by up to 49, but on average level with it at 292 shorter ones. So a barrier with a long O–O is probably too high, and its choice between two mechanisms with unlike O–O lengths is unreliable."}, {"for": ["H₂O₂, as an oxidant", "HO₂⁻, as an oxidant", "peracetic acid, as an oxidant", "H₂O₂ with HF, as an oxidant", "H₂O₂ with F⁻, as an oxidant", "H₂O₂ with NH₃, as an oxidant", "H₂O₂ with HCl, as an oxidant", "peracetic acid with HF, as an oxidant", "H₂SO₅, as an oxidant", "ClO⁻, as an oxidant"], "about": "The products' complex is the lowest oxidised form that was found, which may lie further steps beyond the last saddle."}, {"for": ["ClO⁻, as an oxidant"], "about": "The search sought only the transfer of the oxidant's O, and not of its Cl, which may be much faster."}], "members": [{"member": "water", "note": "Direct.", "ωB97M-V": 132.7, "PBE0-D3(BJ)": 123.1, "r²SCAN-D4": 115.0, "LC-ωPBE-D3(BJ)": 131.1, "CCSD(T)": 148.3, "ωB97M-V in C-PCM": 138.3}, {"member": "OH⁻", "note": "Associative.", "ωB97M-V": 71.3, "PBE0-D3(BJ)": 70.4, "r²SCAN-D4": 67.6, "LC-ωPBE-D3(BJ)": 78.9, "CCSD(T)": 80.7, "ωB97M-V in C-PCM": 69.4}, {"member": "H₃O⁺ (hydrolysis)", "note": "Direct.", "PBE0-D3(BJ)": 129.0, "r²SCAN-D4": 124.5, "LC-ωPBE-D3(BJ)": 134.2, "ωB97M-V in C-PCM": 151.7}, {"member": "HF", "note": "Associative.", "ωB97M-V": 86.8, "PBE0-D3(BJ)": 79.8, "r²SCAN-D4": 72.7, "LC-ωPBE-D3(BJ)": 88.7, "ωB97M-V in C-PCM": 99.4}, {"member": "F⁻", "note": "Associative.", "ωB97M-V": 122.3, "PBE0-D3(BJ)": 114.5, "r²SCAN-D4": 104.2, "LC-ωPBE-D3(BJ)": 127.6, "ωB97M-V in C-PCM": 119.6}, {"member": "HF₂⁻", "note": "Associative.", "ωB97M-V": 89.6, "r²SCAN-D4": 75.9, "LC-ωPBE-D3(BJ)": 95.5, "ωB97M-V in C-PCM": 86.8}, {"member": "HF with H₃O⁺", "note": "Direct. Its zero leaves out the coming together of HF and H₃O⁺ from a dilute bath, whose free energy is +21 kJ/mol by ωB97M-V at 1 mol/L, from three waters round each.", "ωB97M-V": 100.6, "PBE0-D3(BJ)": 97.5, "r²SCAN-D4": 89.7, "LC-ωPBE-D3(BJ)": 102.7, "ωB97M-V in C-PCM": 114.0}, {"member": "F⁻ with NH₄⁺", "note": "Associative. Its zero leaves out the coming together of F⁻ and NH₄⁺ from a dilute bath, whose free energy is −6 kJ/mol by ωB97M-V at 1 mol/L, from three waters round each.", "ωB97M-V": 110.6, "PBE0-D3(BJ)": 102.8, "r²SCAN-D4": 97.3, "LC-ωPBE-D3(BJ)": 116.6, "ωB97M-V in C-PCM": 104.7}, {"member": "HF₂⁻ with NH₄⁺", "note": "Associative. Its zero leaves out the coming together of HF₂⁻ and NH₄⁺ from a dilute bath, whose free energy is +11 kJ/mol by ωB97M-V at 1 mol/L, from three waters round each.", "ωB97M-V": 83.4, "PBE0-D3(BJ)": 81.0, "r²SCAN-D4": 73.2, "LC-ωPBE-D3(BJ)": 85.5, "ωB97M-V in C-PCM": 90.6}, {"member": "water, helped by H₃PO₄", "note": "Direct.", "ωB97M-V": 139.3, "PBE0-D3(BJ)": 127.2, "r²SCAN-D4": 120.2, "LC-ωPBE-D3(BJ)": 133.9, "ωB97M-V in C-PCM": 149.0}, {"member": "water, helped by NH₃", "note": "Associative. Its record lists a doubt.", "ωB97M-V": 102.8, "PBE0-D3(BJ)": 97.1, "r²SCAN-D4": 93.4, "LC-ωPBE-D3(BJ)": 102.6, "ωB97M-V in C-PCM": 110.0}, {"member": "OH⁻ with N(CH₃)₄⁺", "note": "Associative. Its zero leaves out the coming together of C₄H₁₂N⁺ and OH⁻ from a dilute bath, whose free energy is +6 kJ/mol by ωB97M-V at 1 mol/L, from three waters round each. Its record lists a doubt.", "ωB97M-V": 61.4, "PBE0-D3(BJ)": 67.1, "r²SCAN-D4": 65.3, "LC-ωPBE-D3(BJ)": 69.0, "ωB97M-V in C-PCM": 56.9}, {"member": "NH₂O⁻", "note": "Associative.", "ωB97M-V": 83.0, "PBE0-D3(BJ)": 80.0, "r²SCAN-D4": 71.2, "LC-ωPBE-D3(BJ)": 86.9, "ωB97M-V in C-PCM": 78.0}, {"member": "H₂O₂, as an oxidant", "note": "Oxidation in several steps. Its record lists a doubt.", "ωB97M-V": 145.5, "PBE0-D3(BJ)": 131.4, "r²SCAN-D4": 100.6, "LC-ωPBE-D3(BJ)": 166.0, "ωB97M-V in C-PCM": 146.8}, {"member": "HO₂⁻, as an oxidant", "note": "Oxidation in several steps.", "ωB97M-V": 101.5, "PBE0-D3(BJ)": 85.4, "r²SCAN-D4": 52.4, "LC-ωPBE-D3(BJ)": 128.7, "ωB97M-V in C-PCM": 91.6}, {"member": "peracetic acid, as an oxidant", "note": "Oxidation in one step. Its record lists a doubt.", "ωB97M-V": 143.0, "PBE0-D3(BJ)": 121.1, "LC-ωPBE-D3(BJ)": 163.6, "ωB97M-V in C-PCM": 152.7}, {"member": "H₂O₂ with HF, as an oxidant", "note": "Oxidation in several steps. Its zero leaves out the coming together of HF and H₂O₂ from a dilute bath, whose free energy is +10 kJ/mol by ωB97M-V at 1 mol/L, from three waters round each.", "ωB97M-V": 145.0, "PBE0-D3(BJ)": 135.2, "LC-ωPBE-D3(BJ)": 164.5, "ωB97M-V in C-PCM": 145.6}, {"member": "H₂O₂ with F⁻, as an oxidant", "note": "Oxidation in several steps. Its zero leaves out the coming together of F⁻ and H₂O₂ from a dilute bath, whose free energy is −6 kJ/mol by ωB97M-V at 1 mol/L, from three waters round each.", "ωB97M-V": 148.9, "PBE0-D3(BJ)": 127.9, "r²SCAN-D4": 92.1, "LC-ωPBE-D3(BJ)": 174.1, "ωB97M-V in C-PCM": 135.1}, {"member": "H₂O₂ with NH₃, as an oxidant", "note": "Oxidation in several steps. Its zero leaves out the coming together of NH₃ and H₂O₂ from a dilute bath, whose free energy is +3 kJ/mol by ωB97M-V at 1 mol/L, from three waters round each.", "ωB97M-V": 118.0, "PBE0-D3(BJ)": 100.4, "r²SCAN-D4": 66.6, "LC-ωPBE-D3(BJ)": 138.8, "ωB97M-V in C-PCM": 119.0}, {"member": "H₂O₂ with HCl, as an oxidant", "note": "Oxidation in one step. Its zero leaves out the coming together of Cl⁻, H₃O⁺ and H₂O₂ from a dilute bath, whose free energy is +42 kJ/mol by ωB97M-V at 1 mol/L, from three waters round each.", "ωB97M-V": 141.9, "PBE0-D3(BJ)": 118.6, "LC-ωPBE-D3(BJ)": 162.2, "ωB97M-V in C-PCM": 143.1}, {"member": "peracetic acid with HF, as an oxidant", "note": "Oxidation in one step. Its zero leaves out the coming together of C₂H₄O₃ and HF from a dilute bath, whose free energy is +7 kJ/mol by ωB97M-V at 1 mol/L, from three waters round each.", "ωB97M-V": 142.2, "PBE0-D3(BJ)": 118.3, "r²SCAN-D4": 87.7, "LC-ωPBE-D3(BJ)": 158.1, "ωB97M-V in C-PCM": 145.1}, {"member": "H₂SO₅, as an oxidant", "note": "Oxidation in one step. Its zero leaves out the coming together of HSO₅⁻ and H₃O⁺ from a dilute bath, whose free energy is +20 kJ/mol by ωB97M-V at 1 mol/L, from three waters round each. Its record lists a doubt.", "ωB97M-V": 139.3, "PBE0-D3(BJ)": 101.2, "r²SCAN-D4": 70.6, "LC-ωPBE-D3(BJ)": 152.2, "ωB97M-V in C-PCM": 166.2}, {"member": "ClO⁻, as an oxidant", "note": "Oxidation in several steps.", "ωB97M-V": 100.4, "PBE0-D3(BJ)": 78.1, "r²SCAN-D4": 46.0, "LC-ωPBE-D3(BJ)": 129.0, "ωB97M-V in C-PCM": 90.4}]}, {"quantity": "the path's highest free energy above the separate reactants at 25 °C, in kJ/mol", "methods_and_checks": ["Each cluster is a free molecule, whose name gives the bond that breaks after a dash, or as atoms 1 and 2 of its SMILES, and one step's rate isn't a film's etch rate. The functionals' values are def2-TZVPD single points by PySCF 2.15.1, in SMD water unless another continuum is named, on B3LYP-D4's structures, which a learned potential proposed, and with B3LYP-D4's vibrations. Any CCSD(T) is Psi4 1.11's DLPNO, with MP2's correction to the basis limit and ωB97M-V's solvation. The separate reactants are the cluster alone, and the etchant with its waters, each at 1 mol/L but for water, which is pure. Every method's barrier is along the path whose top is the lowest found by ωB97M-V, though it may start from a minimum beside that path, and every method's highest free energy is on that same path, which needn't be the lowest by the other methods. These calculations missed their check against measurements. ωB97M-V's barriers are 13 kJ/mol (17%) off on average for molecules in water, and order 49 of 53 clearly different pairs rightly, but its differences are about as far off as the measured ones are large. Against films' etch rates it's 27 kJ/mol (30%) off for Si, Ge and their compounds, and 44 (54%) too low for metals' oxides. It orders only 24 of 35 clear pairs of films rightly, and wrongly makes nitride faster than silica in dilute HF, and Ge slower than Si in H₂O₂.", {"for": ["OH⁻", "H₃O⁺ (hydrolysis)", "water, helped by H₃PO₄", "water, helped by NH₃", "OH⁻ with N(CH₃)₄⁺"], "about": "Water's own path also runs in such a bath, so a barrier above water's doesn't mean that this etchant slows the step."}, {"for": ["H₃O⁺ (hydrolysis)"], "about": "H₃O⁺ has to stay beside the bond, and one of its own few waters attacks, so its barrier is probably higher than in a bath. "}, {"for": ["HF with H₃O⁺", "F⁻ with NH₄⁺", "HF₂⁻ with NH₄⁺", "OH⁻ with N(CH₃)₄⁺", "H₂O₂ with HF, as an oxidant", "H₂O₂ with F⁻, as an oxidant", "H₂O₂ with NH₃, as an oxidant", "H₂O₂ with HCl, as an oxidant", "peracetic acid with HF, as an oxidant", "H₂SO₅, as an oxidant"], "about": "The etchant's parts start together, and the cost of bringing them together from a dilute bath is left out."}, {"for": ["H₂O₂, as an oxidant", "HO₂⁻, as an oxidant", "peracetic acid, as an oxidant", "H₂O₂ with HF, as an oxidant", "H₂O₂ with F⁻, as an oxidant", "H₂O₂ with NH₃, as an oxidant", "H₂O₂ with HCl, as an oxidant", "peracetic acid with HF, as an oxidant", "H₂SO₅, as an oxidant"], "about": "In our oxidations by peroxides, ωB97M-V is on average 14 kJ/mol (about 12% of the barrier) above CCSD(T) at 100 highest saddles whose O–O is over 1.7 Å, by up to 49, but on average level with it at 292 shorter ones. So a barrier with a long O–O is probably too high, and its choice between two mechanisms with unlike O–O lengths is unreliable."}, {"for": ["H₂O₂, as an oxidant", "HO₂⁻, as an oxidant", "peracetic acid, as an oxidant", "H₂O₂ with HF, as an oxidant", "H₂O₂ with F⁻, as an oxidant", "H₂O₂ with NH₃, as an oxidant", "H₂O₂ with HCl, as an oxidant", "peracetic acid with HF, as an oxidant", "H₂SO₅, as an oxidant", "ClO⁻, as an oxidant"], "about": "The products' complex is the lowest oxidised form that was found, which may lie further steps beyond the last saddle."}, {"for": ["ClO⁻, as an oxidant"], "about": "The search sought only the transfer of the oxidant's O, and not of its Cl, which may be much faster."}], "members": [{"member": "water", "ωB97M-V": 132.7, "PBE0-D3(BJ)": 123.1, "r²SCAN-D4": 115.0, "LC-ωPBE-D3(BJ)": 131.1, "CCSD(T)": 148.3, "ωB97M-V in C-PCM": 138.3}, {"member": "OH⁻", "ωB97M-V": 71.3, "PBE0-D3(BJ)": 70.4, "r²SCAN-D4": 67.6, "LC-ωPBE-D3(BJ)": 78.9, "CCSD(T)": 80.7, "ωB97M-V in C-PCM": 69.4}, {"member": "H₃O⁺ (hydrolysis)", "PBE0-D3(BJ)": 129.0, "r²SCAN-D4": 124.5, "LC-ωPBE-D3(BJ)": 134.2, "ωB97M-V in C-PCM": 151.7}, {"member": "HF", "ωB97M-V": 86.8, "PBE0-D3(BJ)": 79.8, "r²SCAN-D4": 72.7, "LC-ωPBE-D3(BJ)": 88.7, "ωB97M-V in C-PCM": 99.4}, {"member": "F⁻", "ωB97M-V": 122.3, "PBE0-D3(BJ)": 114.5, "r²SCAN-D4": 104.2, "LC-ωPBE-D3(BJ)": 127.6, "ωB97M-V in C-PCM": 119.6}, {"member": "HF₂⁻", "ωB97M-V": 89.6, "r²SCAN-D4": 75.9, "LC-ωPBE-D3(BJ)": 95.5, "ωB97M-V in C-PCM": 86.8}, {"member": "HF with H₃O⁺", "ωB97M-V": 100.6, "PBE0-D3(BJ)": 97.5, "r²SCAN-D4": 89.7, "LC-ωPBE-D3(BJ)": 102.7, "ωB97M-V in C-PCM": 114.0}, {"member": "F⁻ with NH₄⁺", "ωB97M-V": 110.6, "PBE0-D3(BJ)": 102.8, "r²SCAN-D4": 97.3, "LC-ωPBE-D3(BJ)": 116.6, "ωB97M-V in C-PCM": 104.7}, {"member": "HF₂⁻ with NH₄⁺", "ωB97M-V": 83.4, "PBE0-D3(BJ)": 81.0, "r²SCAN-D4": 73.2, "LC-ωPBE-D3(BJ)": 85.5, "ωB97M-V in C-PCM": 90.6}, {"member": "water, helped by H₃PO₄", "ωB97M-V": 139.3, "PBE0-D3(BJ)": 127.2, "r²SCAN-D4": 120.2, "LC-ωPBE-D3(BJ)": 133.9, "ωB97M-V in C-PCM": 149.0}, {"member": "water, helped by NH₃", "ωB97M-V": 102.8, "PBE0-D3(BJ)": 97.1, "r²SCAN-D4": 93.4, "LC-ωPBE-D3(BJ)": 102.6, "ωB97M-V in C-PCM": 110.0}, {"member": "OH⁻ with N(CH₃)₄⁺", "ωB97M-V": 61.4, "PBE0-D3(BJ)": 67.1, "r²SCAN-D4": 65.3, "LC-ωPBE-D3(BJ)": 69.0, "ωB97M-V in C-PCM": 56.9}, {"member": "NH₂O⁻", "ωB97M-V": 83.0, "PBE0-D3(BJ)": 80.0, "r²SCAN-D4": 71.2, "LC-ωPBE-D3(BJ)": 86.9, "ωB97M-V in C-PCM": 78.0}, {"member": "H₂O₂, as an oxidant", "ωB97M-V": 145.5, "PBE0-D3(BJ)": 131.4, "r²SCAN-D4": 100.6, "LC-ωPBE-D3(BJ)": 166.0, "ωB97M-V in C-PCM": 146.8}, {"member": "HO₂⁻, as an oxidant", "ωB97M-V": 101.5, "PBE0-D3(BJ)": 85.4, "r²SCAN-D4": 52.4, "LC-ωPBE-D3(BJ)": 128.7, "ωB97M-V in C-PCM": 91.6}, {"member": "peracetic acid, as an oxidant", "ωB97M-V": 143.0, "PBE0-D3(BJ)": 121.1, "LC-ωPBE-D3(BJ)": 163.6, "ωB97M-V in C-PCM": 152.7}, {"member": "H₂O₂ with HF, as an oxidant", "ωB97M-V": 145.0, "PBE0-D3(BJ)": 135.2, "LC-ωPBE-D3(BJ)": 164.5, "ωB97M-V in C-PCM": 145.6}, {"member": "H₂O₂ with F⁻, as an oxidant", "ωB97M-V": 148.9, "PBE0-D3(BJ)": 127.9, "r²SCAN-D4": 92.1, "LC-ωPBE-D3(BJ)": 174.1, "ωB97M-V in C-PCM": 135.1}, {"member": "H₂O₂ with NH₃, as an oxidant", "ωB97M-V": 118.0, "PBE0-D3(BJ)": 100.4, "r²SCAN-D4": 66.6, "LC-ωPBE-D3(BJ)": 138.8, "ωB97M-V in C-PCM": 119.0}, {"member": "H₂O₂ with HCl, as an oxidant", "ωB97M-V": 141.9, "PBE0-D3(BJ)": 118.6, "LC-ωPBE-D3(BJ)": 162.2, "ωB97M-V in C-PCM": 143.1}, {"member": "peracetic acid with HF, as an oxidant", "ωB97M-V": 142.2, "PBE0-D3(BJ)": 118.3, "r²SCAN-D4": 87.7, "LC-ωPBE-D3(BJ)": 158.1, "ωB97M-V in C-PCM": 145.1}, {"member": "H₂SO₅, as an oxidant", "ωB97M-V": 139.3, "PBE0-D3(BJ)": 101.2, "r²SCAN-D4": 70.6, "LC-ωPBE-D3(BJ)": 152.2, "ωB97M-V in C-PCM": 166.2}, {"member": "ClO⁻, as an oxidant", "ωB97M-V": 100.4, "PBE0-D3(BJ)": 78.1, "r²SCAN-D4": 46.0, "LC-ωPBE-D3(BJ)": 129.0, "ωB97M-V in C-PCM": 90.4}]}, {"quantity": "the free energy of the whole reaction with the neutral reagent, between separate molecules with no explicit water at 25 °C, in kJ/mol", "methods_and_checks": ["Each cluster is a free molecule, whose name gives the bond that breaks after a dash, or as atoms 1 and 2 of its SMILES, and one step's rate isn't a film's etch rate. The functionals' values are def2-TZVPD single points by PySCF 2.15.1, in SMD water unless another continuum is named, on B3LYP-D4's structures, which a learned potential proposed, and with B3LYP-D4's vibrations. Any CCSD(T) is Psi4 1.11's DLPNO, with MP2's correction to the basis limit and ωB97M-V's solvation. The separate reactants are the cluster alone, and the etchant with its waters, each at 1 mol/L but for water, which is pure.", "Against eight measured equilibria, ωB97M-V's net reactions are 28 kJ/mol (109%) too favourable for the four in which HF replaces a borate's OH, and 6 (47%) off on average for the rest.", {"for": ["HF"], "about": "Against the NBS tables (Wagman et al., J. Phys. Chem. Ref. Data 11, Suppl. 2, 1982), ωB97M-V in SMD hydrates a lone HF 14 kJ/mol (43%) too weakly, and a water 4 kJ/mol (16%) too strongly, which by itself makes the side with HF too high."}], "members": [{"member": "water", "ωB97M-V": -44.1, "PBE0-D3(BJ)": -37.1, "r²SCAN-D4": -49.0, "LC-ωPBE-D3(BJ)": -40.0, "CCSD(T)": -42.7, "ωB97M-V in C-PCM": -51.6}, {"member": "HF", "ωB97M-V": -76.9, "PBE0-D3(BJ)": -67.0, "r²SCAN-D4": -81.6, "LC-ωPBE-D3(BJ)": -71.3, "CCSD(T)": -74.5, "ωB97M-V in C-PCM": -79.7}, {"member": "H₂O₂, as an oxidant", "ωB97M-V": -401.6, "PBE0-D3(BJ)": -395.4, "r²SCAN-D4": -398.2, "LC-ωPBE-D3(BJ)": -402.0, "CCSD(T)": -413.0, "ωB97M-V in C-PCM": -399.1}, {"member": "peracetic acid, as an oxidant", "ωB97M-V": -405.0, "PBE0-D3(BJ)": -396.4, "r²SCAN-D4": -392.0, "LC-ωPBE-D3(BJ)": -406.4, "CCSD(T)": -413.6, "ωB97M-V in C-PCM": -400.6}, {"member": "H₂SO₅, as an oxidant", "ωB97M-V": -423.8, "PBE0-D3(BJ)": -417.5, "r²SCAN-D4": -412.7, "LC-ωPBE-D3(BJ)": -427.7, "CCSD(T)": -432.8, "ωB97M-V in C-PCM": -420.4}], "agreement": {"margin": 4.0, "all methods": {"on_each_member's_sign": {"agree": 5, "disagree": 0}, "on_each_pair's_order": {"agree": 9, "disagree": 1}}, "PBE0-D3(BJ) against ωB97M-V": {"on_each_member's_sign": {"agree": 5, "disagree": 0}, "on_each_pair's_order": {"agree": 9, "disagree": 0, "too_close_to_tell": 1}, "mean_difference": 7.6, "mean_absolute_difference_as_percent_of_the_mean_size": 2.8, "mean_absolute_difference_in_changes_between_members_as_percent_of_their_mean_size": 0.9}, "r²SCAN-D4 against ωB97M-V": {"on_each_member's_sign": {"agree": 5, "disagree": 0}, "on_each_pair's_order": {"agree": 9, "disagree": 0, "too_close_to_tell": 1}, "mean_difference": 3.58, "mean_absolute_difference_as_percent_of_the_mean_size": 2.7, "mean_absolute_difference_in_changes_between_members_as_percent_of_their_mean_size": 4.7}, "LC-ωPBE-D3(BJ) against ωB97M-V": {"on_each_member's_sign": {"agree": 5, "disagree": 0}, "on_each_pair's_order": {"agree": 9, "disagree": 0, "too_close_to_tell": 1}, "mean_difference": 0.8, "mean_absolute_difference_as_percent_of_the_mean_size": 1.1, "mean_absolute_difference_in_changes_between_members_as_percent_of_their_mean_size": 2.3}, "CCSD(T) against ωB97M-V": {"on_each_member's_sign": {"agree": 5, "disagree": 0}, "on_each_pair's_order": {"agree": 9, "disagree": 0, "too_close_to_tell": 1}, "mean_difference": -5.04, "mean_absolute_difference_as_percent_of_the_mean_size": 2.4, "mean_absolute_difference_in_changes_between_members_as_percent_of_their_mean_size": 3.5}, "ωB97M-V in C-PCM against ωB97M-V": {"on_each_member's_sign": {"agree": 5, "disagree": 0}, "on_each_pair's_order": {"agree": 9, "disagree": 0, "too_close_to_tell": 1}, "mean_difference": 0.0, "mean_absolute_difference_as_percent_of_the_mean_size": 1.5, "mean_absolute_difference_in_changes_between_members_as_percent_of_their_mean_size": 2.8}}}]}